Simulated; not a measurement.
{"formula": "ScCuGa2", "space_group": "Cmcm", "property": "phonon-limited electrical resistivity", "method": {"name": "Harmonic phonons and their coupling to the electrons by linear response in r²SCAN, without spin–orbit coupling, and then the Boltzmann equation, whose result our own script scales to the converged plasma energy", "program": "dft", "known_error": "In our tests it gave 0.35 to 1.6 times the measured resistivities of 37 compounds, and typically 0.85 times."}, "notes": ["The mesh of phonons stands for a supercell 12 Å wide. The electrons' smearing of 0.4 eV, with which the phonons were calculated, can hide a weak charge-density wave. For the sums over the Fermi surface, the phonons and their coupling were interpolated onto a much denser mesh.", "The resistivity that is given without an axis is the inverse of the conductivity's mean over directions, the mean free path is a mean too, and the plasma energy a root mean square.", "In our tests on 20 superconductors, λ in r²SCAN was typically 1.5 times the value inferred from experiment."], "caution": "Some of these results are doubtful; see the notes after them.", "structure": {"cell": {"a": 4.104, "b": 9.7, "c": 6.376}, "sites": [["Sc", "4c", 0, 0.0823, 0.25], ["Cu", "4c", 0, 0.7948, 0.25], ["Ga", "8f", 0, 0.3716, 0.0497]], "relaxed_in": "r²SCAN", "starting_structure": "a calculated one from the Alexandria database"}, "values": {"resistivity_300K_microohm_cm": 23, "resistivity_by_axis_300K_microohm_cm": {"a": 25, "b": 19, "c": 28}, "resistivity_rise_300K_percent_per_K": 0.36, "resistivity_77K_microohm_cm": 3.7, "resistivity_of_8nm_wire_along_best_of_three_axes_300K_microohm_cm": 31, "current_weighted_mean_free_path_300K_nm": 7.8, "drude_lifetime_300K_fs": 12, "electronic_thermal_conductivity_by_wiedemann_franz_300K_W_per_m_K": 31, "plasma_energy_eV": 4.2, "plasma_energy_by_axis_eV": {"a": 4.0, "b": 4.7, "c": 3.8}, "root_mean_square_fermi_speed_1e6_m_per_s": 0.53, "states_of_both_spins_at_fermi_level_per_eV_per_atom": 0.37, "electron_phonon_coupling_lambda": 0.33, "transport_electron_phonon_coupling": 0.35, "phonon_energy_below_which_half_of_the_transport_coupling_lies_meV": 16, "phonon_energy_below_which_half_of_the_resistivity_at_77K_lies_meV": 13}, "ground_state": {"method": "r²SCAN", "program": "dft", "energy_above_hull_meV_per_atom": 0, "magnetic_order": "none"}, "notes_on_the_results": {"notes": ["In μΩ cm, the resistivity is 1207 times the transport coupling, λ_tr, over the square of the plasma energy in eV, times 0.96 for how fully 300 K excites the phonons, and times 0.99 for the rest: the current favours the states that scatter least, and the bands change within kT of the Fermi level. The rise with temperature and the value at 77 K are by Ziman's formula, which at 77 K lay 10 to 80% above the full Boltzmann equation in our tests.", "The wire is a square one along b, the best of three directions at right angles, whose walls scatter every electron diffusely. Wires in other directions may differ: in our two tests on cubic metals, they gave up to 7% more in NiAl, and about twice as much in ReO₃.", "The mean free path isn't scaled to the converged plasma energy, and its convergence with the mesh for the Fermi surface wasn't checked. With an eighth of the points on the mesh for the Fermi surface, the resistivity comes out 1% lower, and the wire's differs by 1%. The full mesh's density of states is within 3% of the converged one. The phonons' own mesh wasn't refined. At q = (0, 0, 0.5), q = (0, 1, 0.5) and q = (0.5, 0.5, 0) in the reciprocal axes of the cell that is given, where a distortion would double the primitive cell, the phonons are merely interpolated, so an instability there could be missed."]}, "run_times": {"this_property": ["r²SCAN single point, 2 runs (8 atoms): 8 s (72 k-points) and 14 s (750 k-points) on 4 vCPUs (Intel Xeon).", "r²SCAN relaxation (8 atoms, 288 k-points, 4 steps): 5 s on 16 vCPUs (Intel Xeon).", "r²SCAN DFPT electron–phonon coupling with its ground state, Boltzmann resistivity and Eliashberg equations (8 atoms, 324 k-points, 12-point q-mesh, 6,144-point fine k- and q-mesh): 29 min on 60 vCPUs (Intel Xeon).", "Together these used 29 vCPU-hours."]}}